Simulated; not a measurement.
{"material": "amorphous Be₀.₆Nd₀.₄O₁.₂ on InP", "family": "amorphous insulators on silicon, germanium and other cubic channels", "design": {"channel": "InP", "host": "Be", "guest": "Nd", "share": 0.4, "nitrogen": 0}, "what": "one periodic stack of amorphous Be₀.₆Nd₀.₄O₁.₂ and InP(001), with two interfaces", "formula": "Be45In48Nd30O102P40", "method": "A stack is periodic, with two abrupt interfaces on InP(001), and has no native oxide, interlayer, hydrogen or fixed charge. Both of the channel's faces end in In. The insulator has just enough extra anions to take the electrons of the faces' cut bonds. The insulator was melted and quenched between the faces by the learned potential PET-MAD, with every mass set to 25 u, under restraints that keep the channel whole, its back bonds free of anions, the anions apart and the film unpolarised. Then r²SCAN relaxed it for up to about eight steps at one k-point, with the channel's inner planes held, and lined up the two sides by the potentials at their atoms. The insulator's edges are medians over 6 cells of the glass alone, which PET-MAD quenched and r²SCAN relaxed. They are from PBE0 with 1/ε∞ of exact exchange, in one snapshot of PET-MAD's zero-point and 300 K vibrations. The channel's edges are HSE06's at r²SCAN's lattice, with the valence edge raised as spin–orbit coupling raises r²SCAN's. The code is our DFT code, but for the channel's lattice and spin–orbit shift and the glass's ε∞, which are VASP's.", "check_against_measurements": {"summary": "This method failed its check, against internal photoemission from one group on 12 channels and photoemission from seven groups on silicon. Between channels, a change in the insulator's conduction edge over the channel's valence edge was 0.68 eV off (root mean square), where 0.5 was allowed and predicting no change gives 0.70. A change of insulator was 0.69 eV off for electrons, against 0.64, and 0.87 for holes, against 0.92. Without silica, both were about twice as far off as predicting no change. Against internal photoemission, the conduction edges of insulators other than silica lay 0.5 eV too low on silicon, on average, and 0.5 eV too high on germanium. Barriers for holes were 0.7 eV too high on average, and Al₂O₃'s and HfO₂'s on silicon 0.9 to 2.3 eV too high. Nine of the alloy channels weren't compared, SiGe among them. The channel's gap, which the barrier for electrons subtracts, is unchecked, as are the density, the permittivity and the bonds.", "properties": {}}, "known_limit": "Where our DFT code holds a lanthanide's 4f shell in the core, it uses pslibrary's PAW files with an added f projector. That projector was set by agreement with VASP, so a repeat in VASP isn't wholly independent.", "caveats": ["The potential feels no long-range field, and it sets where the ions near the interface end up, and so the interface's dipole. Melting eight pairs again in r²SCAN moved their mean barriers by up to 0.7 eV, and the standard errors leave that out.", "A stack has a gap if r²SCAN gives it over 0.3 eV at its one k-point. The others are averaged in, and the mean is unsound if they are the majority.", "The learned potential treated Nd as La. DFT has Nd with its 4f shell in the core, so the edges leave out any 4f levels.", "By our own rule, a cell is partly crystallised if its cations' strongest Bragg peak is over half a perfect crystal's. Glassy ones have 0.15 to 0.4 of it, and some lie between.", "The hybrid's gaps of these glasses can miss those of real films by about 2 eV either way. Silica's is 9.9 eV against a measured 8.9 (Afanas'ev and Stesmans, 2000)."], "this_stack": {"electron_barrier_ev": 2.841, "hole_barrier_ev": 1.844, "r2scan_gap_at_one_k_point_ev": 1.781}, "mean_of_all_stacks": {"electron_barrier_ev": 2.689, "hole_barrier_ev": 1.997, "percent_with_a_gap": 100.0}, "partly_crystallised": false, "strongest_bragg_peak_of_the_cations": 0.14, "mean_atom_of_the_channel_faces": {"bonds_to_insulator_anions": 2.062, "bonds_to_insulator_cations": 0.0, "bonds_along_the_face": 0.0, "share_with_under_four_bonds": 0.0}, "largest_force_left_ev_angstrom": 0.115, "quench_ps": 14.4, "structure_from_learned_potential": {"lattice_angstrom": [[11.81, 0.0, 0.0], [0.0, 11.81, 0.0], [0.0, 0.0, 32.545]], "sites_fractional": [["In", 0.0282, 0.0351, 0.4516], ["In", 0.2617, 0.2559, 0.4434], ["In", 0.0366, 0.5085, 0.453], ["In", 0.2471, 0.7592, 0.455], ["In", 0.5508, 0.0147, 0.4491], ["In", 0.7714, 0.2619, 0.4644], ["In", 0.5066, 0.5139, 0.4553], ["In", 0.7579, 0.7238, 0.46], ["P", 0.1377, 0.3825, 0.4024], ["P", 0.3934, 0.1206, 0.4066], ["P", 0.13, 0.8872, 0.4077], ["P", 0.3798, 0.6386, 0.4106], ["P", 0.6274, 0.374, 0.413], ["P", 0.8785, 0.1373, 0.4095], ["P", 0.6511, 0.8645, 0.4108], ["P", 0.8852, 0.6163, 0.4105], ["In", 0.0025, 0.2545, 0.3616], ["In", 0.257, 0.0045, 0.3618], ["In", 0.0015, 0.7531, 0.3645], ["In", 0.262, 0.5128, 0.3611], ["In", 0.5074, 0.258, 0.3629], ["In", 0.7605, 0.0062, 0.3631], ["In", 0.5072, 0.757, 0.3634], ["In", 0.7495, 0.4978, 0.365], ["P", 0.125, 0.125, 0.3175], ["P", 0.375, 0.375, 0.3175], ["P", 0.125, 0.625, 0.3175], ["P", 0.375, 0.875, 0.3175], ["P", 0.625, 0.125, 0.3175], ["P", 0.875, 0.375, 0.3175], ["P", 0.625, 0.625, 0.3175], ["P", 0.875, 0.875, 0.3175], ["In", 0.0, 0.0, 0.2722], ["In", 0.25, 0.25, 0.2722], ["In", 0.0, 0.5, 0.2722], ["In", 0.25, 0.75, 0.2722], ["In", 0.5, 0.0, 0.2722], ["In", 0.75, 0.25, 0.2722], ["In", 0.5, 0.5, 0.2722], ["In", 0.75, 0.75, 0.2722], ["P", 0.125, 0.375, 0.2268], ["P", 0.375, 0.125, 0.2268], ["P", 0.125, 0.875, 0.2268], ["P", 0.375, 0.625, 0.2268], ["P", 0.625, 0.375, 0.2268], ["P", 0.875, 0.125, 0.2268], ["P", 0.625, 0.875, 0.2268], ["P", 0.875, 0.625, 0.2268], ["In", 0.0, 0.25, 0.1814], ["In", 0.25, 0.0, 0.1814], ["In", 0.0, 0.75, 0.1814], ["In", 0.25, 0.5, 0.1814], ["In", 0.5, 0.25, 0.1814], ["In", 0.75, 0.0, 0.1814], ["In", 0.5, 0.75, 0.1814], ["In", 0.75, 0.5, 0.1814], ["P", 0.125, 0.125, 0.1361], ["P", 0.375, 0.375, 0.1361], ["P", 0.125, 0.625, 0.1361], ["P", 0.375, 0.875, 0.1361], ["P", 0.625, 0.125, 0.1361], ["P", 0.875, 0.375, 0.1361], ["P", 0.625, 0.625, 0.1361], ["P", 0.875, 0.875, 0.1361], ["In", 1.0, 0.995, 0.0892], ["In", 0.2504, 0.2468, 0.0924], ["In", 0.002, 0.4982, 0.0898], ["In", 0.2596, 0.7386, 0.0918], ["In", 0.5046, 0.999, 0.0909], ["In", 0.7529, 0.2448, 0.0911], ["In", 0.5061, 0.4966, 0.0903], ["In", 0.7565, 0.7474, 0.0877], ["P", 0.1378, 0.3746, 0.0449], ["P", 0.3628, 0.1124, 0.0471], ["P", 0.1241, 0.8502, 0.0472], ["P", 0.3897, 0.6233, 0.0424], ["P", 0.6211, 0.3619, 0.0443], ["P", 0.8741, 0.1225, 0.043], ["P", 0.6464, 0.8964, 0.0432], ["P", 0.8753, 0.6093, 0.038], ["In", 0.0033, 0.2546, 0.0036], ["In", 0.266, 0.9544, 0.0052], ["In", 0.0464, 0.6979, 0.9984], ["In", 0.2768, 0.481, 0.9971], ["In", 0.4776, 0.243, 0.0027], ["In", 0.7203, 0.0575, 0.9888], ["In", 0.5079, 0.778, 0.0057], ["In", 0.7669, 0.4499, 0.9961], ["Be", 0.0507, 0.3802, 0.6378], ["O", 0.2364, 0.7615, 0.8914], ["O", 0.405, 0.512, 0.7457], ["O", 0.3585, 0.2814, 0.6782], ["Be", 0.3334, 0.2926, 0.9227], ["O", 0.9528, 0.3747, 0.7467], ["O", 0.6251, 0.9762, 0.5841], ["O", 0.6471, 0.6002, 0.4845], ["O", 0.3672, 0.1277, 0.8247], ["O", 0.2829, 0.9783, 0.6114], ["O", 0.9313, 0.0497, 0.6763], ["O", 0.0303, 0.3979, 0.5017], ["Be", 0.6414, 0.5307, 0.6656], ["O", 0.4583, 0.0614, 0.7504], ["O", 0.708, 0.054, 0.7117], ["O", 0.4469, 0.8591, 0.7111], ["O", 0.1519, 0.9982, 0.677], ["Nd", 0.515, 0.6056, 0.5693], ["Be", 0.5005, 0.9397, 0.7421], ["O", 0.9064, 0.2045, 0.5054], ["O", 0.6735, 0.6101, 0.6286], ["Be", 0.1751, 0.1285, 0.7683], ["Be", 0.6676, 0.3929, 0.5738], ["Be", 0.4834, 0.8097, 0.6684], ["O", 0.7326, 0.3897, 0.7981], ["O", 0.6981, 0.0536, 0.8533], ["O", 0.4495, 0.133, 0.5899], ["Be", 0.6359, 0.3593, 0.6833], ["Be", 0.924, 0.1542, 0.6415], ["O", 0.6938, 0.7571, 0.5715], ["Be", 0.1774, 0.1303, 0.9454], ["Nd", 0.6307, 0.1052, 0.7802], ["Nd", 0.4822, 0.1899, 0.5223], ["Be", 0.0348, 0.0005, 0.7036], ["Be", 0.1723, 0.1453, 0.5236], ["O", 0.0946, 0.8398, 0.6186], ["Be", 0.3023, 0.4295, 0.8671], ["O", 0.3942, 0.8784, 0.9704], ["O", 0.2869, 0.3955, 0.5551], ["Be", 0.8223, 0.3762, 0.6462], ["O", 0.8722, 0.6956, 0.7767], ["O", 0.5279, 0.1772, 0.8825], ["Nd", 0.8378, 0.0414, 0.5363], ["O", 0.8297, 0.2447, 0.6623], ["Be", 0.299, 0.513, 0.7732], ["Nd", 0.842, 0.5457, 0.8395], ["Be", 0.3525, 0.424, 0.5167], ["Be", 0.313, 0.0944, 0.5885], ["O", 0.5503, 0.3526, 0.5623], ["O", 0.2234, 0.0049, 0.8669], ["Nd", 0.0284, 0.9854, 0.8018], ["O", 0.386, 0.5289, 0.8892], ["O", 0.3339, 0.5529, 0.6121], ["Be", 0.2415, 0.1062, 0.8382], ["O", 0.1777, 0.0011, 0.9536], ["O", 0.1304, 0.1718, 0.478], ["O", 0.0927, 0.8213, 0.827], ["Nd", 0.8801, 0.1978, 0.7302], ["Be", 0.4433, 0.2252, 0.8455], ["O", 0.8212, 0.1786, 0.8024], ["Be", 0.0972, 0.1693, 0.5964], ["O", 0.6365, 0.1429, 0.638], ["Nd", 0.4193, 0.0343, 0.9141], ["O", 0.4733, 0.8814, 0.873], ["O", 0.5436, 0.433, 0.6638], ["Be", 0.157, 0.9733, 0.6283], ["Nd", 0.5602, 0.3934, 0.906], ["O", 0.5309, 0.2743, 0.807], ["O", 0.0325, 0.237, 0.6327], ["O", 0.8227, 0.9631, 0.7956], ["O", 0.3769, 0.7424, 0.6524], ["O", 0.0997, 0.2312, 0.5497], ["O", 0.9777, 0.574, 0.7114], ["O", 0.1102, 0.4073, 0.6838], ["O", 0.6066, 0.8206, 0.6558], ["O", 0.2417, 0.9984, 0.7743], ["O", 0.5559, 0.4764, 0.8395], ["O", 0.8799, 0.6494, 0.5793], ["O", 0.9967, 0.7653, 0.9435], ["Be", 0.6096, 0.3783, 0.814], ["Nd", 0.1073, 0.5953, 0.896], ["O", 0.8781, 0.3367, 0.9698], ["O", 0.0623, 0.1122, 0.7395], ["Be", 0.6508, 0.149, 0.6863], ["O", 0.2752, 0.2028, 0.752], ["O", 0.8382, 0.1157, 0.6023], ["O", 0.7422, 0.436, 0.6798], ["O", 0.1249, 0.4204, 0.5991], ["O", 0.5672, 0.1258, 0.9681], ["Nd", 0.0416, 0.7667, 0.5288], ["Nd", 0.2482, 0.8453, 0.7076], ["O", 0.9992, 0.9617, 0.507], ["Nd", 0.9188, 0.4326, 0.5607], ["O", 0.8057, 0.0732, 0.9345], ["O", 0.6845, 0.4961, 0.9438], ["Be", 0.3477, 0.0915, 0.7755], ["Be", 0.4241, 0.5405, 0.8408], ["O", 0.1819, 0.5014, 0.7515], ["Be", 0.3253, 0.9727, 0.5121], ["O", 0.162, 0.5867, 0.9689], ["Be", 0.8213, 0.7722, 0.5597], ["O", 0.2374, 0.2073, 0.6044], ["Nd", 0.0706, 0.6785, 0.7715], ["O", 0.2791, 0.0822, 0.5359], ["O", 0.6574, 0.6265, 0.7901], ["Be", 0.5968, 0.6077, 0.8329], ["Nd", 0.8093, 0.8459, 0.7396], ["Nd", 0.4993, 0.6796, 0.7529], ["O", 0.7793, 0.4067, 0.5007], ["O", 0.8465, 0.7778, 0.5105], ["O", 0.3728, 0.3157, 0.8774], ["Nd", 0.7607, 0.9484, 0.6412], ["O", 0.7236, 0.2765, 0.8715], ["O", 0.3164, 0.4784, 0.8186], ["Nd", 0.9088, 0.24, 0.9056], ["Be", 0.3115, 0.6267, 0.6509], ["Be", 0.7555, 0.2094, 0.6211], ["O", 0.9174, 0.044, 0.8663], ["O", 0.0149, 0.8847, 0.733], ["O", 0.893, 0.8815, 0.5818], ["Nd", 0.6559, 0.846, 0.8421], ["Nd", 0.7876, 0.5311, 0.7422], ["O", 0.2762, 0.742, 0.7659], ["O", 0.4454, 0.9977, 0.4979], ["O", 0.2567, 0.8563, 0.5101], ["Nd", 0.9868, 0.6572, 0.6445], ["O", 0.389, 0.3654, 0.9619], ["Be", 0.5615, 0.0784, 0.6047], ["Nd", 0.0801, 0.9006, 0.9032], ["Be", 0.7097, 0.5091, 0.5105], ["O", 0.6216, 0.2566, 0.7123], ["O", 0.6543, 0.131, 0.4859], ["Be", 0.8157, 0.9935, 0.8962], ["O", 0.0673, 0.0394, 0.5984], ["Nd", 0.4265, 0.713, 0.9095], ["O", 0.5834, 0.7252, 0.953], ["O", 0.7571, 0.3348, 0.6001], ["O", 0.2046, 0.6232, 0.6788], ["O", 0.2943, 0.178, 0.9363], ["O", 0.1544, 0.6389, 0.5719], ["Nd", 0.2994, 0.8484, 0.8269], ["Be", 0.0068, 0.9251, 0.6003], ["Be", 0.0132, 0.4469, 0.7149], ["O", 0.4665, 0.6684, 0.8305], ["Be", 0.2138, 0.5215, 0.5855], ["O", 0.3762, 0.3295, 0.4838], ["Nd", 0.4347, 0.3199, 0.739], ["O", 0.4774, 0.7915, 0.5684], ["Be", 0.8203, 0.064, 0.8303], ["Be", 0.1884, 0.3212, 0.574], ["O", 0.82, 0.7624, 0.6694], ["Nd", 0.2882, 0.7979, 0.5853], ["Be", 0.0285, 0.2622, 0.506], ["O", 0.4204, 0.5344, 0.5108], ["Nd", 0.1898, 0.1999, 0.6821], ["O", 0.7883, 0.8655, 0.8947], ["Nd", 0.1009, 0.3704, 0.812], ["Be", 0.803, 0.2977, 0.8259], ["O", 0.6768, 0.6596, 0.8692], ["Nd", 0.7752, 0.6958, 0.9325], ["O", 0.5912, 0.8907, 0.7719], ["O", 0.0669, 0.1966, 0.948], ["Nd", 0.4117, 0.3432, 0.6173], ["O", 0.6441, 0.6299, 0.7026], ["O", 0.1381, 0.1628, 0.8153], ["O", 0.9198, 0.3516, 0.844], ["O", 0.7028, 0.5203, 0.5587], ["Be", 0.6864, 0.7112, 0.663], ["Be", 0.744, 0.6309, 0.5885], ["O", 0.9087, 0.5796, 0.9005], ["Be", 0.5945, 0.847, 0.5761], ["O", 0.0369, 0.5596, 0.8249], ["Be", 0.1788, 0.5129, 0.7028], ["Be", 0.6535, 0.1654, 0.8728], ["O", 0.9314, 0.4477, 0.634], ["O", 0.1116, 0.6574, 0.4755], ["O", 0.1721, 0.4178, 0.8784]]}, "structure_after_r2scan": {"lattice_angstrom": [[11.81, 0.0, 0.0], [0.0, 11.81, 0.0], [0.0, 0.0, 32.545]], "sites_fractional": [["In", 0.0186, 0.0428, 0.4546], ["In", 0.2573, 0.2529, 0.4462], ["In", 0.0278, 0.5052, 0.4576], ["In", 0.237, 0.7555, 0.4575], ["In", 0.5395, 0.0132, 0.4512], ["In", 0.7574, 0.2621, 0.47], ["In", 0.4945, 0.5097, 0.46], ["In", 0.7493, 0.7235, 0.4607], ["P", 0.1326, 0.3821, 0.4058], ["P", 0.3878, 0.1206, 0.4069], ["P", 0.1233, 0.8893, 0.4105], ["P", 0.3735, 0.6367, 0.4132], ["P", 0.621, 0.3743, 0.4154], ["P", 0.87, 0.1425, 0.4114], ["P", 0.6447, 0.8663, 0.4118], ["P", 0.882, 0.6153, 0.4121], ["In", 0.0002, 0.2528, 0.3629], ["In", 0.2534, 0.001, 0.3629], ["In", 1.0, 0.7516, 0.3658], ["In", 0.2581, 0.5093, 0.3627], ["In", 0.506, 0.2569, 0.364], ["In", 0.7587, 0.0057, 0.3643], ["In", 0.5034, 0.7538, 0.3648], ["In", 0.7466, 0.4954, 0.3668], ["P", 0.125, 0.125, 0.3175], ["P", 0.375, 0.375, 0.3175], ["P", 0.125, 0.625, 0.3175], ["P", 0.375, 0.875, 0.3175], ["P", 0.625, 0.125, 0.3175], ["P", 0.875, 0.375, 0.3175], ["P", 0.625, 0.625, 0.3175], ["P", 0.875, 0.875, 0.3175], ["In", 0.0, 0.0, 0.2722], ["In", 0.25, 0.25, 0.2722], ["In", 0.0, 0.5, 0.2722], ["In", 0.25, 0.75, 0.2722], ["In", 0.5, 0.0, 0.2722], ["In", 0.75, 0.25, 0.2722], ["In", 0.5, 0.5, 0.2722], ["In", 0.75, 0.75, 0.2722], ["P", 0.125, 0.375, 0.2268], ["P", 0.375, 0.125, 0.2268], ["P", 0.125, 0.875, 0.2268], ["P", 0.375, 0.625, 0.2268], ["P", 0.625, 0.375, 0.2268], ["P", 0.875, 0.125, 0.2268], ["P", 0.625, 0.875, 0.2268], ["P", 0.875, 0.625, 0.2268], ["In", 0.0, 0.25, 0.1814], ["In", 0.25, 0.0, 0.1814], ["In", 0.0, 0.75, 0.1814], ["In", 0.25, 0.5, 0.1814], ["In", 0.5, 0.25, 0.1814], ["In", 0.75, 0.0, 0.1814], ["In", 0.5, 0.75, 0.1814], ["In", 0.75, 0.5, 0.1814], ["P", 0.125, 0.125, 0.1361], ["P", 0.375, 0.375, 0.1361], ["P", 0.125, 0.625, 0.1361], ["P", 0.375, 0.875, 0.1361], ["P", 0.625, 0.125, 0.1361], ["P", 0.875, 0.375, 0.1361], ["P", 0.625, 0.625, 0.1361], ["P", 0.875, 0.875, 0.1361], ["In", 0.997, 0.9977, 0.0883], ["In", 0.2458, 0.2507, 0.0914], ["In", 0.9994, 0.4997, 0.0884], ["In", 0.2564, 0.7412, 0.0907], ["In", 0.5014, 0.0015, 0.0899], ["In", 0.7501, 0.2476, 0.0897], ["In", 0.5032, 0.4995, 0.0888], ["In", 0.7532, 0.7492, 0.0867], ["P", 0.131, 0.3748, 0.0426], ["P", 0.356, 0.1128, 0.047], ["P", 0.1189, 0.8524, 0.0465], ["P", 0.3856, 0.6284, 0.0408], ["P", 0.6136, 0.3605, 0.0429], ["P", 0.8691, 0.1231, 0.0415], ["P", 0.6397, 0.897, 0.0414], ["P", 0.8678, 0.6096, 0.0375], ["In", 0.9916, 0.2586, 0.9996], ["In", 0.2545, 0.9627, 0.0026], ["In", 0.0336, 0.7046, 0.9972], ["In", 0.2679, 0.4889, 0.996], ["In", 0.4657, 0.2429, 0.0005], ["In", 0.7079, 0.061, 0.9882], ["In", 0.4963, 0.7879, 0.0011], ["In", 0.7543, 0.4548, 0.9936], ["Be", 0.0333, 0.3855, 0.6378], ["O", 0.2127, 0.7677, 0.8912], ["O", 0.3929, 0.5225, 0.7476], ["O", 0.3263, 0.3122, 0.6819], ["Be", 0.3217, 0.2984, 0.9235], ["O", 0.9046, 0.3902, 0.7334], ["O", 0.6149, 0.9762, 0.5849], ["O", 0.6402, 0.5988, 0.4826], ["O", 0.3494, 0.1435, 0.8288], ["O", 0.2685, 0.964, 0.6178], ["O", 0.9142, 0.0609, 0.6788], ["O", 0.0148, 0.3993, 0.5079], ["Be", 0.6231, 0.5534, 0.662], ["O", 0.4292, 0.0802, 0.7521], ["O", 0.6863, 0.0859, 0.7128], ["O", 0.4163, 0.8748, 0.712], ["O", 0.1383, 0.0118, 0.6834], ["Nd", 0.4846, 0.5917, 0.5835], ["Be", 0.4657, 0.9561, 0.7436], ["O", 0.8945, 0.2017, 0.509], ["O", 0.655, 0.6383, 0.6279], ["Be", 0.1486, 0.1472, 0.7747], ["Be", 0.6466, 0.39, 0.5732], ["Be", 0.4602, 0.8258, 0.6702], ["O", 0.7203, 0.4027, 0.7965], ["O", 0.6651, 0.0669, 0.8495], ["O", 0.4317, 0.1199, 0.5933], ["Be", 0.5966, 0.385, 0.6742], ["Be", 0.9083, 0.1631, 0.6435], ["O", 0.681, 0.7661, 0.5673], ["Be", 0.1617, 0.1383, 0.9436], ["Nd", 0.6084, 0.1077, 0.7795], ["Nd", 0.4638, 0.1777, 0.5253], ["Be", 0.0169, 0.0109, 0.7069], ["Be", 0.1625, 0.1437, 0.5277], ["O", 0.0763, 0.8461, 0.6326], ["Be", 0.291, 0.446, 0.8697], ["O", 0.3783, 0.8861, 0.9656], ["O", 0.2915, 0.3588, 0.5586], ["Be", 0.8001, 0.3835, 0.6473], ["O", 0.8595, 0.6859, 0.7785], ["O", 0.5125, 0.1993, 0.8856], ["Nd", 0.8261, 0.0396, 0.5405], ["O", 0.8069, 0.2528, 0.6627], ["Be", 0.2848, 0.5238, 0.7744], ["Nd", 0.8319, 0.5511, 0.8372], ["Be", 0.359, 0.4079, 0.5227], ["Be", 0.2969, 0.0801, 0.5951], ["O", 0.5361, 0.3315, 0.5628], ["O", 0.2174, 0.0146, 0.8725], ["Nd", 0.0008, 0.9983, 0.8024], ["O", 0.3814, 0.5409, 0.8895], ["O", 0.2918, 0.5778, 0.6104], ["Be", 0.2215, 0.1109, 0.8398], ["O", 0.1485, 0.0123, 0.9564], ["O", 0.1244, 0.1739, 0.482], ["O", 0.0721, 0.8385, 0.8284], ["Nd", 0.8591, 0.2049, 0.7306], ["Be", 0.4268, 0.2406, 0.8473], ["O", 0.7987, 0.1834, 0.8002], ["Be", 0.0915, 0.1687, 0.6019], ["O", 0.62, 0.1501, 0.6364], ["Nd", 0.4055, 0.0473, 0.9095], ["O", 0.4504, 0.8914, 0.8694], ["O", 0.5198, 0.461, 0.6466], ["Be", 0.1427, 0.9781, 0.6353], ["Nd", 0.5412, 0.4093, 0.9046], ["O", 0.5185, 0.2819, 0.8071], ["O", 0.0181, 0.2441, 0.6348], ["O", 0.795, 0.9629, 0.7969], ["O", 0.3607, 0.7434, 0.6561], ["O", 0.0933, 0.2314, 0.5544], ["O", 0.9543, 0.594, 0.7076], ["O", 0.0896, 0.4174, 0.6834], ["O", 0.5837, 0.8427, 0.6586], ["O", 0.2168, 0.0211, 0.7846], ["O", 0.5453, 0.4879, 0.8382], ["O", 0.8544, 0.6466, 0.5786], ["O", 0.9811, 0.768, 0.9419], ["Be", 0.5981, 0.3869, 0.8136], ["Nd", 0.083, 0.6065, 0.8977], ["O", 0.8627, 0.3393, 0.9673], ["O", 0.0395, 0.1269, 0.7441], ["Be", 0.6292, 0.1753, 0.6844], ["O", 0.2483, 0.2222, 0.758], ["O", 0.8249, 0.1197, 0.6041], ["O", 0.71, 0.4517, 0.6756], ["O", 0.104, 0.4327, 0.596], ["O", 0.5511, 0.1191, 0.9681], ["Nd", 0.0285, 0.781, 0.527], ["Nd", 0.224, 0.8407, 0.7028], ["O", 0.9915, 0.9711, 0.5104], ["Nd", 0.8931, 0.4505, 0.5644], ["O", 0.7925, 0.0861, 0.9342], ["O", 0.6688, 0.5072, 0.9431], ["Be", 0.3245, 0.1099, 0.7803], ["Be", 0.4148, 0.5511, 0.8403], ["O", 0.1651, 0.5089, 0.7546], ["Be", 0.3084, 0.9671, 0.515], ["O", 0.1494, 0.5925, 0.9683], ["Be", 0.8092, 0.7758, 0.5593], ["O", 0.2255, 0.1841, 0.6158], ["Nd", 0.0559, 0.6825, 0.7724], ["O", 0.2652, 0.0738, 0.5407], ["O", 0.6396, 0.6429, 0.7861], ["Be", 0.5861, 0.6194, 0.8296], ["Nd", 0.7979, 0.8353, 0.744], ["Nd", 0.4787, 0.6942, 0.7523], ["O", 0.7619, 0.4085, 0.5067], ["O", 0.839, 0.7854, 0.5103], ["O", 0.3554, 0.3292, 0.8784], ["Nd", 0.7407, 0.9681, 0.6465], ["O", 0.7093, 0.289, 0.8688], ["O", 0.3037, 0.4886, 0.82], ["Nd", 0.8906, 0.2457, 0.9031], ["Be", 0.2869, 0.6339, 0.654], ["Be", 0.7407, 0.2165, 0.6205], ["O", 0.8915, 0.052, 0.8652], ["O", 0.9892, 0.8952, 0.7364], ["O", 0.8873, 0.8772, 0.5845], ["Nd", 0.6317, 0.8577, 0.8419], ["Nd", 0.7622, 0.5352, 0.7396], ["O", 0.2504, 0.757, 0.7655], ["O", 0.426, 0.9909, 0.4976], ["O", 0.2395, 0.8505, 0.5145], ["Nd", 0.9558, 0.6828, 0.6431], ["O", 0.3816, 0.3713, 0.9611], ["Be", 0.5491, 0.0745, 0.6055], ["Nd", 0.0723, 0.9055, 0.9036], ["Be", 0.6879, 0.5122, 0.5133], ["O", 0.5735, 0.2837, 0.7025], ["O", 0.6401, 0.127, 0.4904], ["Be", 0.8023, 0.0004, 0.8984], ["O", 0.0551, 0.0385, 0.603], ["Nd", 0.4048, 0.729, 0.9062], ["O", 0.5624, 0.73, 0.9478], ["O", 0.7442, 0.3414, 0.5993], ["O", 0.1836, 0.6327, 0.6829], ["O", 0.2829, 0.1831, 0.938], ["O", 0.1061, 0.661, 0.5793], ["Nd", 0.2724, 0.8616, 0.826], ["Be", 0.9946, 0.9253, 0.6068], ["Be", 0.9714, 0.4617, 0.7023], ["O", 0.4539, 0.6798, 0.8295], ["Be", 0.1678, 0.5523, 0.5934], ["O", 0.3774, 0.3242, 0.4851], ["Nd", 0.409, 0.3278, 0.7428], ["O", 0.4613, 0.7815, 0.5747], ["Be", 0.7917, 0.0694, 0.8295], ["Be", 0.1662, 0.34, 0.5694], ["O", 0.7961, 0.7858, 0.6718], ["Nd", 0.2729, 0.7947, 0.5881], ["Be", 0.013, 0.2641, 0.5122], ["O", 0.4179, 0.5236, 0.5182], ["Nd", 0.1664, 0.2153, 0.6871], ["O", 0.7585, 0.8792, 0.8967], ["Nd", 0.0983, 0.3846, 0.8175], ["Be", 0.7898, 0.3057, 0.8236], ["O", 0.6716, 0.6697, 0.8643], ["Nd", 0.7552, 0.7003, 0.9276], ["O", 0.5579, 0.9063, 0.7735], ["O", 0.0537, 0.21, 0.9426], ["Nd", 0.3955, 0.3082, 0.6187], ["O", 0.6197, 0.6441, 0.7012], ["O", 0.1121, 0.1761, 0.8219], ["O", 0.9094, 0.3566, 0.8411], ["O", 0.6682, 0.5239, 0.561], ["Be", 0.6632, 0.7339, 0.6641], ["Be", 0.7163, 0.6426, 0.5856], ["O", 0.8897, 0.5818, 0.9002], ["Be", 0.5791, 0.8449, 0.5773], ["O", 0.0267, 0.5706, 0.827], ["Be", 0.1526, 0.5196, 0.7059], ["Be", 0.6335, 0.1816, 0.8707], ["O", 0.914, 0.4529, 0.6377], ["O", 0.1007, 0.6565, 0.4791], ["O", 0.1615, 0.4355, 0.8814]]}, "definitions": "The barrier for holes is the channel's valence edge less the insulator's, and that for electrons is the insulator's conduction edge less the channel's. By our own rule, the glass's valence edge passes over one filled level for every 20 anions, which in oxides usually puts it 0.2 to 0.7 eV under the highest, and with nitrogen can put it further. Its conduction edge passes over up to as many empty levels that are spread over fewer than ten atoms.", "run_times": ["r²SCAN and HSE06 on the channel's crystal in our DFT code (8 atoms): 28 s on 16 vCPUs (AMD EPYC).", "melt, quench and vibrations of the glass with PET-MAD, 6 runs (121 atoms): 1,303 to 3,117 s each on 4 vCPUs (AMD EPYC, Intel Xeon).", "r²SCAN relaxation of the glass in our DFT code, 6 runs (121 atoms): 171 to 820 s each on 16 vCPUs (AMD EPYC, Intel Xeon).", "levels of the glass in our DFT code, once with HSE06 and twice with dielectric-dependent PBE0, 6 runs (121 atoms): 179 to 429 s each on 16 vCPUs (AMD EPYC, Intel Xeon).", "melt and quench of the insulator on the channel with PET-MAD, 10 runs (265 atoms): 615 to 1,478 s each on 16 vCPUs (AMD EPYC, Intel Xeon).", "r²SCAN relaxation of the stack in our DFT code, 10 runs (265 atoms): 274 to 364 s each on 16 vCPUs (AMD EPYC, Intel Xeon)."]}